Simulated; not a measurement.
{"formula": "KSn", "space_group": "I4_1/acd", "property": "refractive index and optical absorption", "method": {"name": "r²SCAN by independent particles, moved to HSE06's gap, without excitons, local fields, phonons or spin–orbit coupling", "program": "dft", "known_error": "In our tests on 54 crystals with direct gaps over 1.2 eV, it missed the refractive index measured below the gap by 3% on average, while Abbe numbers were about a quarter too high, and absorption near the edge was often only half the measured."}, "notes": ["The onsets share the error of HSE06's gap. In our tests on 150 semiconductors to which it gave 1 to 4 eV, HSE06 missed the measured gap by 0.3 eV on average, and was up to about 1 eV too narrow in ionic ones."], "values": {"refractive_index_at_long_wavelengths": 3.26, "electronic_permittivity": 10.7, "refractive_index_at_589_nm": 4.77, "refractive_index_at_589_nm_by_polarisation": {"across c": 4.73, "along c": 4.85}, "birefringence_at_long_wavelengths": 0.033, "birefringence_at_589_nm": 0.113, "abbe_number": null, "onset_of_direct_absorption_at_1_per_μm_eV": 1.49, "onset_above_band_gap_eV": 0.28, "onset_of_direct_absorption_at_10_per_μm_eV": 1.74, "direct_absorption_at_589_nm_per_μm": 52, "efficiency_of_an_ideal_solar_cell_0.5_μm_thick_by_direct_absorption_percent": 25.7}, "structure": {"origin_choice": 2, "cell": {"a": 11.439, "c": 18.75}, "sites": [["K", "16e", 0.1367, 0, 0.25], ["K", "16f", 0.123, 0.373, 0.125], ["Sn", "32g", 0.0656, 0.1381, 0.4307]], "relaxed_in": "r²SCAN", "starting_structure": "a measured one from the Crystallography Open Database"}, "ground_state": {"method": "r²SCAN", "program": "dft", "energy_above_hull_meV_per_atom": 0, "magnetic_order": "none"}, "notes_on_the_results": {"notes": ["Every transition is moved up by 0.19 eV, which makes the least direct gap 1.34 eV, as in HSE06. The band gap in HSE06 is 1.20 eV, and without phonons nothing is absorbed between the two.", "The transition across r²SCAN's least direct gap, at Γ, is allowed: its Kane energy 2|p|²/m is 1.39 eV, as a mean over polarisations (0.00 across c and 4.2 along c).", "Some polarisation reaches 1 per μm at 1.38 eV, and at 1.51 eV all of them do, a spread of 0.13 eV. By axis, it is first reached at 1.51 eV across c and 1.38 eV along c.", "Up to 8 eV, the mean ε₂, smoothed by 0.1 eV, has a peak of 23 at 2.2 eV.", "Light of 589 nm lies above the direct gap, so the index there is the real part of a complex one, which we haven't tested and which can change fast with the wavelength. The mean index doesn't rise from 656 nm to 486, where it is 5.06 and 3.27, so it has no Abbe number.", "Sunlight (AM1.5G) offers 39.8 mA/cm² above the band gap of 1.20 eV, of which a film 500 nm thick on a mirror, with no reflection at its front, absorbs 30.9 by direct transitions. With only the radiative loss of a perfect absorber with that gap, a film's efficiency would be 25.7%.", "The remaining notes are on the crystal's structure and ground state.", "At its size, the gap in r²SCAN is typically 20 to 40% too narrow, by our tests, and can be under half the real one."]}, "run_times": {"this_property": ["HSE06 single point with band energies (32 atoms, 9 k-points, bands at 7 k-points): 53 s on 32 vCPUs (AMD EPYC).", "r²SCAN single point with independent-particle optics (32 atoms, 16 k-points, 389 bands, k·p interpolation between the k-points): 3.9 min on 4 vCPUs (AMD EPYC).", "r²SCAN single point with independent-particle optics (32 atoms, 16 k-points, 1 k-point for the optics, 55 empty bands): 73 s on 4 vCPUs (AMD EPYC).", "Together these used 49 vCPU-minutes."]}}